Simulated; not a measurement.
{"formula": "MgInAlTe4", "space_group": "I-4", "property": "point defect", "of": {"defect": "Cr on Mg's site"}, "method": {"name": "HSE06 supercell at one k-point, with the atoms held where r²SCAN+rVV10 left them after a search in PBEsol, and corrected for its size", "program": "VASP 6.6.1, with our DFT code for the band gap and the permittivities, and pydefect 0.10.1 for the correction", "known_error": "Twelve levels of V to Ni in five semiconductors, none an oxide or halide, lay 0.2 eV too near the valence band on average and up to 0.75."}, "notes": ["Charges from +4 to −2 were calculated, in a supercell of 56 atoms whose images lie 12.4 Å apart. There, at one mean-value k-point, away from Γ, VASP relaxed 40 defect structures with PBEsol, and then, with r²SCAN+rVV10, the best at each charge that the defect held. A relaxation stops, often at its first step in the second functional, once it is predicted to gain under 4 meV more in the first or 8 meV in the second, and that gain is counted. One that runs out of steps may have up to 50 meV left. The size correction (after Kumagai and Oba) uses a static permittivity of 9.2 to 10.1 by axis.", "Where Cr has a partly filled d or f shell, its levels are less sure, since its structures and spins come from semilocal functionals, and a hybrid too can misplace such a shell.", "Only the nearest neighbours are listed, so longer bonds may be left out.", "The remaining notes are on the crystal's structure and ground state.", "The gap in r²SCAN+rVV10 is typically 20 to 30% too narrow, by our tests.", "With spin–orbit coupling a gap in r²SCAN+rVV10 is usually too narrow, so it needn't be nearer the real one than the gap without."], "values": {"host_band_gap_eV": 2.18, "stable_charges": [1, 0, -1], "transition_levels": [{"charges": "+1/0", "above_valence_band_eV": 0.16, "below_conduction_band_eV": 2.02}, {"charges": "0/-1", "above_valence_band_eV": 1.44, "below_conduction_band_eV": 0.74}]}, "structure": {"cell": {"a": 6.198, "c": 12.212}, "sites": [["Mg", "2a", 0, 0, 0], ["In", "2c", 0, 0.5, 0.25], ["Al", "2b", 0, 0, 0.5], ["Te", "8g", 0.2144, 0.2608, 0.6303]], "relaxed_in": "r²SCAN+rVV10", "starting_structure": "a calculated one, made by putting other elements into a structure from the Materials Project or the Crystallography Open Database and relaxing it with the learned potential PET-OMat"}, "ground_state": {"method": "r²SCAN+rVV10", "program": "our DFT code", "energy_above_hull_meV_per_atom": 0, "magnetic_order": "none"}, "notes_on_the_results": {"notes": ["VASP then ran HSE06 on six of the defect's structures and on the perfect cell, with the atoms held. Those are the states that were stable in r²SCAN or might become so, with any other spin that lay lowest in PBEsol but that neither of the two could hold, and the hybrid hasn't tested any other charge. The valence-band top is the perfect cell's highest level, moved by r²SCAN's step from its k-point to the true top, and the gap of 2.2 eV is HSE06's by our DFT code. These values leave out spin–orbit coupling, which narrows the ground state's gap by 0.24 eV.", "As the Fermi level rises through the gap, the defect's charge goes from +1 to 0, then −1. (+1/0) lies 0.16 eV above the valence-band top and 2.02 eV below the conduction-band bottom. (0/−1) lies 1.44 eV above the valence-band top and 0.74 eV below the conduction-band bottom.", "Counting from the valence-band top, the study from r²SCAN+rVV10's energies, in the same gap, has (+1/0) at 0.50 eV; (0/−1) at 1.42 eV.", "At a charge of +1, with three unpaired electrons and 82% of the atoms' spin on one Cr, it has 4 Te at 2.65 to 2.68 Å, where Mg had 4 Te at 2.80 Å. At a charge of 0, with four unpaired electrons and 93% of the atoms' spin on one Cr, it has 4 Te at 2.72 Å, where Mg had 4 Te at 2.80 Å. At a charge of −1, with five unpaired electrons and 93% of the atoms' spin on one Cr, it has 4 Te at 2.76 Å, where Mg had 4 Te at 2.80 Å.", "In HSE06 some of the charge is in a band at a charge of +4 and −2, so those are left out."]}, "run_times": {"this_property": ["Our DFT code, r²SCAN single point, 2 runs (7 atoms): 9 s (36 k-points) and 17 s (200 k-points) on 4 vCPUs (AMD EPYC).", "Our DFT code, r²SCAN single point with band energies, 2 runs (7 atoms, 36 k-points): 12 s (bands at 27 k-points) and 20 s (bands at 62 k-points) on 4 vCPUs (AMD EPYC).", "Our DFT code, HSE06 single point with band energies (7 atoms, 4×4×4 k-mesh, bands at 2 k-points): 43 s on 16 vCPUs (AMD EPYC).", "Our DFT code, r²SCAN single point with band energies (7 atoms, 75 k-points, bands at 4 k-points): 11 s on 4 vCPUs (Intel Xeon 6975P-C).", "Our DFT code, r²SCAN DFPT Γ-point phonons, permittivity and Born charges with their ground state (7 atoms, 75 k-points, 7×7×7 k-mesh for the density and further k-points of its own for the field's response): 2.9 min on 4 vCPUs (AMD EPYC).", "pydefect, finite-size charge corrections, 46 runs: 2 to 3 s each on 4 vCPUs, summing to 1.8 min.", "Its runs, timed or not, include those on the perfect crystal, and the semilocal search for the defect's structures."]}}